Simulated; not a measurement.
{"material": "amorphous Ge₃₅As₃₃Te₃₂", "nominal_atomic_percent": {"As": 33.0, "Ge": 35.0, "Te": 32.0}, "how_its_cells_were_made": "A learned potential (a NEP) cooled 6 melts of about 100 atoms (starting temperature 1200 K) at 0.7 K/ps, under 0.3 GPa, and another, PET-MAD, annealed them. VASP, in r²SCAN+rVV10 without spin, then relaxed each glass's atoms and volume at 0 K. The melts were cooled under a load, which was chosen to bring six trial glasses near their measured densities. So fast a quench leaves more disorder than a real glass has, and the composition may really crystallise or unmix.", "cell": "Number 1 of 6. One cell's values scatter about the glass's.", "atoms_in_the_cell": {"As": 32, "Ge": 34, "Te": 31}, "structure": {"method": "A learned potential's quench, last relaxed in r²SCAN+rVV10 by our DFT code.", "cubic_cell_side_angstrom": 13.984, "positions_angstrom": {"As": [[2.19, 10.15, 6.9], [11.8, 13.55, 6.31], [12.21, 13.06, 12.23], [4.97, 11.54, 1.14], [7.58, 3.22, 5.07], [5.48, 4.88, 3.34], [10.89, 12.37, 1.99], [0.91, 11.99, 0.89], [5.72, 2.37, 3.53], [0.57, 10.65, 2.89], [12.63, 3.34, 7.43], [4.03, 5.07, 5.44], [6.24, 8.16, 1.47], [9.24, 6.6, 2.7], [12.41, 11.52, 3.78], [3.4, 5.98, 11.48], [9.87, 4.68, 8.02], [9.28, 5.64, 5.02], [7.46, 6.89, 6.26], [0.41, 2.22, 10.75], [7.25, 5.65, 10.43], [0.22, 13.31, 5.79], [1.56, 0.44, 7.63], [12.16, 11.0, 10.77], [9.0, 10.7, 1.88], [4.02, 1.43, 0.69], [13.89, 8.51, 1.84], [4.47, 12.0, 8.74], [1.59, 8.6, 5.13], [3.62, 5.13, 1.7], [13.84, 12.21, 9.42], [12.11, 9.23, 0.2]], "Ge": [[7.09, 12.38, 2.25], [4.56, 13.31, 13.45], [0.57, 0.24, 12.21], [10.7, 3.68, 10.16], [0.01, 11.27, 7.16], [8.48, 6.61, 8.53], [0.83, 6.77, 6.88], [4.72, 5.17, 13.42], [0.88, 2.64, 6.8], [2.32, 8.33, 8.64], [6.95, 13.26, 4.69], [11.91, 13.62, 8.73], [9.53, 10.76, 7.67], [11.14, 1.91, 6.04], [3.7, 0.65, 6.45], [12.55, 11.69, 0.25], [3.58, 3.68, 10.36], [3.85, 2.67, 5.06], [6.1, 9.9, 13.68], [5.39, 9.54, 11.31], [9.56, 0.39, 12.81], [11.19, 6.24, 6.5], [4.82, 10.77, 6.57], [9.63, 0.23, 3.37], [6.84, 6.29, 0.03], [11.86, 10.04, 6.78], [6.19, 4.78, 6.48], [6.56, 11.37, 9.98], [10.11, 4.7, 13.59], [1.59, 1.47, 0.23], [5.33, 7.2, 10.53], [13.16, 3.3, 12.55], [12.35, 1.97, 9.43], [3.83, 7.59, 1.84]], "Te": [[1.92, 4.6, 8.21], [9.06, 8.96, 9.53], [4.13, 12.75, 4.66], [4.86, 7.85, 8.04], [4.07, 8.52, 4.3], [8.63, 10.74, 13.28], [6.53, 13.55, 11.74], [9.47, 12.78, 9.39], [8.9, 7.04, 12.62], [1.36, 2.96, 4.22], [5.49, 0.37, 8.27], [2.81, 13.13, 11.51], [11.56, 1.9, 0.13], [13.18, 5.57, 4.99], [0.82, 0.2, 2.36], [7.63, 10.75, 5.81], [11.41, 9.17, 4.35], [2.03, 8.62, 0.19], [11.14, 2.42, 3.5], [0.95, 4.02, 0.3], [12.59, 7.91, 8.22], [8.0, 4.44, 1.53], [12.11, 5.45, 11.51], [11.56, 5.9, 1.84], [13.6, 9.14, 12.01], [6.03, 3.78, 8.91], [2.77, 9.71, 10.9], [8.03, 0.71, 1.21], [5.31, 2.69, 12.75], [8.63, 1.52, 6.84], [8.7, 2.84, 11.65]]}}, "density": {"method": "The volume that VASP's r²SCAN+rVV10 gave after the learned potential's quench.", "known_error": "It was about 4% under the measured density in 32 chalcogenide glasses and films.", "g_per_cm3": 5.36}, "thermal_conductivity": {"method": "Calculated by the harmonic theory of Allen and Feldman, in r²SCAN+rVV10 without spin, by our plane-wave PAW DFT code. That relaxed the cell's atoms again at its volume, to 0.003 eV/Å, and found its force constants by perturbation theory, at 300 eV and Γ. They were interpolated to 4×4×4 wavevectors. The long-ranged forces of the Born charges are left out in this cell, where the filled and empty levels at that k-point, which may be a defect's, lie within 0.5 eV, and the levels there are smeared by 0.05 eV. A mode's diffusivity sums its couplings to the others by the heat flux, and we gave that sum's delta function a Gaussian's standard deviation of 0.41 meV, which is four spacings of the lower half of the modes. The modes have Bose–Einstein statistics, and the structure is frozen at every temperature. Anharmonicity, the long free paths of sound waves, any electrons' heat and a film's interfaces are left out.", "known_error": "It usually reads low, and it failed its check on changes. For about 35 chalcogenide glasses and films at room temperature, it gave a median of about 0.75 of the measured value, and 0.6 to 1.15 for eight in ten. Most bulk selenides read about 0.7, as did Ge₂Sb₂Te₅, the best-measured film, while one laboratory's films and two Te-rich glasses mostly read high. It followed the changes among bulk Ge–Ga–Se glasses, but among like tellurides it did worse than assuming none. Other temperatures are unchecked, and many such glasses soften or crystallise below 600 K.", "at_300_k_w_per_m_k": 0.179, "along_x_y_and_z_at_300_k_w_per_m_k": [0.182, 0.167, 0.189], "by_temperature_w_per_m_k": {"100 K": 0.163, "150 K": 0.172, "200 K": 0.176, "250 K": 0.178, "300 K": 0.179, "400 K": 0.18, "500 K": 0.181, "600 K": 0.181}}, "run_times": ["r²SCAN+rVV10 relaxation, perturbation theory and Allen–Feldman sums in our DFT code (97 atoms): 832 s on 16 vCPUs (AMD EPYC)."]}